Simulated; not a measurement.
{"material": "amorphous ErYO₃ on 4H-SiC", "family": "amorphous insulators on GaN and silicon carbide", "design": {"channel": "4H-SiC", "host": "Y", "guest": "Er", "share": 0.5, "nitrogen": 0}, "what": "one periodic stack of amorphous ErYO₃ and 4H-SiC(0001), with two interfaces", "formula": "Er18Y18C120H24O66Si120", "method": "Quenched from the melt with the learned potential PET-MAD, and partly relaxed in r²SCAN (our DFT code) with the channel's inner planes held. The barriers use this stack's line-up, HSE06 edges for the channel, and dielectric-dependent PBE0 edges for the vibrating glass. The channel is two mirrored halves, whose backs are capped with hydrogen and face each other across a gap.", "check_against_measurements": {"summary": "Barriers for holes were compared with 18 photoemission values from three groups, mostly of simple oxides on GaN. A change of insulator within one group's values was 0.63 eV off, against 1.03 eV for predicting no change, but among the metal oxides alone it was hardly better than predicting no change. Barriers for electrons failed the same check (1.6 eV off, no better than no change), and oxynitrides, the interface's own dipole and the other properties are unchecked.", "properties": {"barrier for holes": {"bar": "missed, with an error in a change of 0.63 eV, where 0.5 was allowed and predicting no change gives 1.03", "least_change_taken_as_resolved": "0.65 eV"}}, "failed": {"barrier for electrons": "an error in a change of 1.63 eV, against a bar of 0.50 and 1.60 for predicting no change"}}, "known_limit": "Against 12 measured cases on GaN and SiC, ten of this method's conduction edges were within about 0.8 eV, as often high as low. MgO's was about 3 eV too low, and that of an oxide of Al and Ti 1.5 eV too high. So a change in the barrier for electrons between insulators was no better than predicting none. Where our DFT code holds a lanthanide's 4f shell in the core, it uses pslibrary's PAW files with an added f projector. That projector was set by agreement with VASP, so a repeat in VASP isn't wholly independent.", "caveats": ["The learned potential treated Er as Y. DFT has Er with its 4f shell in the core, so the edges leave out any 4f levels.", "By our own rule, a cell is partly crystallised if its cations' strongest Bragg peak is over half a perfect crystal's. Glassy ones have 0.15 to 0.4 of it, and some lie between.", "The hybrid's gaps of these glasses can miss those of real films by about 2 eV either way. Silica's is 9.9 eV against a measured 8.9 (Afanas'ev and Stesmans, 2000), and MgO's barriers on GaN are 2.3 eV for holes and 0.1 for electrons, against a measured 1.2 and 2.8 (Supardan and colleagues, 2019)."], "caution": "Some of these results are doubtful; see the notes after them.", "quench_ps": 13.8, "partly_crystallised": false, "strongest_bragg_peak_of_the_cations": 0.44, "barriers_ev": {"electrons": 0.184, "holes": 2.1}, "r2scan_gap_at_one_k_point_ev": 2.223, "largest_force_left_ev_angstrom": 0.062, "structure_from_learned_potential": {"lattice_angstrom": [[9.228, 5.328, 0.0], [-9.228, 5.328, 0.0], [0.0, 0.0, 45.45]], "sites_fractional": [["Si", 0.002, 0.5068, 0.6011], ["Si", 0.1619, 0.8342, 0.6026], ["Si", 0.0057, 0.0129, 0.6026], ["Si", 0.1703, 0.3388, 0.6015], ["Si", 0.3333, 0.673, 0.6043], ["Si", 0.3326, 0.1656, 0.6028], ["Si", 0.4949, 0.5027, 0.6027], ["Si", 0.6692, 0.8377, 0.6033], ["Si", 0.4987, 0.0044, 0.6037], ["Si", 0.6653, 0.3413, 0.6045], ["Si", 0.8317, 0.6721, 0.603], ["Si", 0.8273, 0.1698, 0.6044], ["C", 0.1681, 0.6718, 0.5885], ["C", 0.3313, 0.9994, 0.5891], ["C", 0.1711, 0.1731, 0.5881], ["C", 0.3325, 0.507, 0.5887], ["C", 0.5021, 0.8385, 0.5901], ["C", 0.4983, 0.3359, 0.5896], ["C", 0.6649, 0.6694, 0.5894], ["C", 0.8338, 0.0063, 0.5899], ["C", 0.6645, 0.1727, 0.5901], ["C", 0.8326, 0.505, 0.5894], ["C", 0.9981, 0.8393, 0.5894], ["C", 0.998, 0.3346, 0.5898], ["Si", 0.1674, 0.6678, 0.5473], ["Si", 0.333, 0.9996, 0.5476], ["Si", 0.1677, 0.1676, 0.5471], ["Si", 0.3333, 0.5015, 0.5474], ["Si", 0.5003, 0.8341, 0.5481], ["Si", 0.4997, 0.3335, 0.5479], ["Si", 0.6662, 0.6671, 0.5477], ["Si", 0.8332, 0.0012, 0.5479], ["Si", 0.6663, 0.1678, 0.5481], ["Si", 0.8326, 0.5006, 0.5477], ["Si", 0.9995, 0.8343, 0.5477], ["Si", 0.9992, 0.3329, 0.5477], ["C", 0.1667, 0.5, 0.5338], ["C", 0.3333, 0.8333, 0.5338], ["C", 0.1667, 1.0, 0.5338], ["C", 0.3333, 0.3333, 0.5338], ["C", 0.5, 0.6667, 0.5338], ["C", 0.5, 0.1667, 0.5338], ["C", 0.6667, 0.5, 0.5338], ["C", 0.8333, 0.8333, 0.5338], ["C", 0.6667, 1.0, 0.5338], ["C", 0.8333, 0.3333, 0.5338], ["C", 0.0, 0.6667, 0.5338], ["C", 0.0, 0.1667, 0.5338], ["Si", 0.1667, 0.5, 0.4922], ["Si", 0.3333, 0.8333, 0.4922], ["Si", 0.1667, 1.0, 0.4922], ["Si", 0.3333, 0.3333, 0.4922], ["Si", 0.5, 0.6667, 0.4922], ["Si", 0.5, 0.1667, 0.4922], ["Si", 0.6667, 0.5, 0.4922], ["Si", 0.8333, 0.8333, 0.4922], ["Si", 0.6667, 1.0, 0.4922], ["Si", 0.8333, 0.3333, 0.4922], ["Si", 0.0, 0.6667, 0.4922], ["Si", 0.0, 0.1667, 0.4922], ["C", 0.1667, 0.6667, 0.4783], ["C", 0.3333, 0.0, 0.4783], ["C", 0.1667, 0.1667, 0.4783], ["C", 0.3333, 0.5, 0.4783], ["C", 0.5, 0.8333, 0.4783], ["C", 0.5, 0.3333, 0.4783], ["C", 0.6667, 0.6667, 0.4783], ["C", 0.8333, 0.0, 0.4783], ["C", 0.6667, 0.1667, 0.4783], ["C", 0.8333, 0.5, 0.4783], ["C", 0.0, 0.8333, 0.4783], ["C", 0.0, 0.3333, 0.4783], ["Si", 0.1667, 0.6667, 0.4367], ["Si", 0.3333, 0.0, 0.4367], ["Si", 0.1667, 0.1667, 0.4367], ["Si", 0.3333, 0.5, 0.4367], ["Si", 0.5, 0.8333, 0.4367], ["Si", 0.5, 0.3333, 0.4367], ["Si", 0.6667, 0.6667, 0.4367], ["Si", 0.8333, 0.0, 0.4367], ["Si", 0.6667, 0.1667, 0.4367], ["Si", 0.8333, 0.5, 0.4367], ["Si", 0.0, 0.8333, 0.4367], ["Si", 0.0, 0.3333, 0.4367], ["C", 1.0, 0.5, 0.423], ["C", 0.1667, 0.8333, 0.423], ["C", 0.0, 0.0, 0.423], ["C", 0.1667, 0.3333, 0.423], ["C", 0.3333, 0.6667, 0.423], ["C", 0.3333, 0.1667, 0.423], ["C", 0.5, 0.5, 0.423], ["C", 0.6667, 0.8333, 0.423], ["C", 0.5, 1.0, 0.423], ["C", 0.6667, 0.3333, 0.423], ["C", 0.8333, 0.6667, 0.423], ["C", 0.8333, 0.1667, 0.423], ["Si", 1.0, 0.5, 0.3814], ["Si", 0.1667, 0.8333, 0.3814], ["Si", 0.0, 0.0, 0.3814], ["Si", 0.1667, 0.3333, 0.3814], ["Si", 0.3333, 0.6667, 0.3814], ["Si", 0.3333, 0.1667, 0.3814], ["Si", 0.5, 0.5, 0.3814], ["Si", 0.6667, 0.8333, 0.3814], ["Si", 0.5, 1.0, 0.3814], ["Si", 0.6667, 0.3333, 0.3814], ["Si", 0.8333, 0.6667, 0.3814], ["Si", 0.8333, 0.1667, 0.3814], ["C", 0.1667, 0.6667, 0.3675], ["C", 0.3333, 0.0, 0.3675], ["C", 0.1667, 0.1667, 0.3675], ["C", 0.3333, 0.5, 0.3675], ["C", 0.5, 0.8333, 0.3675], ["C", 0.5, 0.3333, 0.3675], ["C", 0.6667, 0.6667, 0.3675], ["C", 0.8333, 0.0, 0.3675], ["C", 0.6667, 0.1667, 0.3675], ["C", 0.8333, 0.5, 0.3675], ["C", 0.0, 0.8333, 0.3675], ["C", 0.0, 0.3333, 0.3675], ["H", 0.1667, 0.6667, 0.3439], ["H", 0.3333, 0.0, 0.3439], ["H", 0.1667, 0.1667, 0.3439], ["H", 0.3333, 0.5, 0.3439], ["H", 0.5, 0.8333, 0.3439], ["H", 0.5, 0.3333, 0.3439], ["H", 0.6667, 0.6667, 0.3439], ["H", 0.8333, 0.0, 0.3439], ["H", 0.6667, 0.1667, 0.3439], ["H", 0.8333, 0.5, 0.3439], ["H", 0.0, 0.8333, 0.3439], ["H", 0.0, 0.3333, 0.3439], ["Si", 0.001, 0.5024, 0.999], ["Si", 0.1709, 0.8389, 0.9997], ["Si", 0.9987, 0.9988, 0.9982], ["Si", 0.1685, 0.3348, 0.9982], ["Si", 0.3363, 0.6701, 0.9985], ["Si", 0.3324, 0.1691, 0.9988], ["Si", 0.4997, 0.4991, 0.9996], ["Si", 0.6641, 0.8294, 0.0006], ["Si", 0.5003, 0.0015, 0.9993], ["Si", 0.6675, 0.3392, 0.9987], ["Si", 0.8376, 0.6681, 0.0001], ["Si", 0.8332, 0.1672, 0.0077], ["C", 0.1686, 0.6688, 0.013], ["C", 0.3365, 0.0042, 0.0136], ["C", 0.1641, 0.167, 0.0127], ["C", 0.3327, 0.5013, 0.0131], ["C", 0.5008, 0.8355, 0.0137], ["C", 0.4994, 0.3333, 0.0138], ["C", 0.6682, 0.6658, 0.0139], ["C", 0.8326, 0.9989, 0.0136], ["C", 0.6668, 0.1694, 0.0131], ["C", 0.8353, 0.5009, 0.0138], ["C", 0.0023, 0.8366, 0.0137], ["C", 0.0017, 0.3348, 0.013], ["Si", 0.1671, 0.6674, 0.0548], ["Si", 0.3336, 0.0006, 0.0551], ["Si", 0.1667, 0.1667, 0.0547], ["Si", 0.3333, 0.5001, 0.0548], ["Si", 0.4992, 0.833, 0.0552], ["Si", 0.4997, 0.3335, 0.055], ["Si", 0.6665, 0.6658, 0.0553], ["Si", 0.8334, 0.9992, 0.0561], ["Si", 0.6658, 0.1672, 0.0559], ["Si", 0.8336, 0.5007, 0.0552], ["Si", 0.0009, 0.8342, 0.0551], ["Si", 0.0013, 0.3345, 0.0558], ["C", 0.1667, 0.5, 0.0691], ["C", 0.3333, 0.8333, 0.0691], ["C", 0.1667, 1.0, 0.0691], ["C", 0.3333, 0.3333, 0.0691], ["C", 0.5, 0.6667, 0.0691], ["C", 0.5, 0.1667, 0.0691], ["C", 0.6667, 0.5, 0.0691], ["C", 0.8333, 0.8333, 0.0691], ["C", 0.6667, 1.0, 0.0691], ["C", 0.8333, 0.3333, 0.0691], ["C", 0.0, 0.6667, 0.0691], ["C", 0.0, 0.1667, 0.0691], ["Si", 0.1667, 0.5, 0.1108], ["Si", 0.3333, 0.8333, 0.1108], ["Si", 0.1667, 1.0, 0.1108], ["Si", 0.3333, 0.3333, 0.1108], ["Si", 0.5, 0.6667, 0.1108], ["Si", 0.5, 0.1667, 0.1108], ["Si", 0.6667, 0.5, 0.1108], ["Si", 0.8333, 0.8333, 0.1108], ["Si", 0.6667, 1.0, 0.1108], ["Si", 0.8333, 0.3333, 0.1108], ["Si", 0.0, 0.6667, 0.1108], ["Si", 0.0, 0.1667, 0.1108], ["C", 0.1667, 0.6667, 0.1247], ["C", 0.3333, 0.0, 0.1247], ["C", 0.1667, 0.1667, 0.1247], ["C", 0.3333, 0.5, 0.1247], ["C", 0.5, 0.8333, 0.1247], ["C", 0.5, 0.3333, 0.1247], ["C", 0.6667, 0.6667, 0.1247], ["C", 0.8333, 0.0, 0.1247], ["C", 0.6667, 0.1667, 0.1247], ["C", 0.8333, 0.5, 0.1247], ["C", 0.0, 0.8333, 0.1247], ["C", 0.0, 0.3333, 0.1247], ["Si", 0.1667, 0.6667, 0.1662], ["Si", 0.3333, 0.0, 0.1662], ["Si", 0.1667, 0.1667, 0.1662], ["Si", 0.3333, 0.5, 0.1662], ["Si", 0.5, 0.8333, 0.1662], ["Si", 0.5, 0.3333, 0.1662], ["Si", 0.6667, 0.6667, 0.1662], ["Si", 0.8333, 0.0, 0.1662], ["Si", 0.6667, 0.1667, 0.1662], ["Si", 0.8333, 0.5, 0.1662], ["Si", 0.0, 0.8333, 0.1662], ["Si", 0.0, 0.3333, 0.1662], ["C", 1.0, 0.5, 0.1799], ["C", 0.1667, 0.8333, 0.1799], ["C", 0.0, 0.0, 0.1799], ["C", 0.1667, 0.3333, 0.1799], ["C", 0.3333, 0.6667, 0.1799], ["C", 0.3333, 0.1667, 0.1799], ["C", 0.5, 0.5, 0.1799], ["C", 0.6667, 0.8333, 0.1799], ["C", 0.5, 1.0, 0.1799], ["C", 0.6667, 0.3333, 0.1799], ["C", 0.8333, 0.6667, 0.1799], ["C", 0.8333, 0.1667, 0.1799], ["Si", 1.0, 0.5, 0.2216], ["Si", 0.1667, 0.8333, 0.2216], ["Si", 0.0, 0.0, 0.2216], ["Si", 0.1667, 0.3333, 0.2216], ["Si", 0.3333, 0.6667, 0.2216], ["Si", 0.3333, 0.1667, 0.2216], ["Si", 0.5, 0.5, 0.2216], ["Si", 0.6667, 0.8333, 0.2216], ["Si", 0.5, 1.0, 0.2216], ["Si", 0.6667, 0.3333, 0.2216], ["Si", 0.8333, 0.6667, 0.2216], ["Si", 0.8333, 0.1667, 0.2216], ["C", 0.1667, 0.6667, 0.2355], ["C", 0.3333, 0.0, 0.2355], ["C", 0.1667, 0.1667, 0.2355], ["C", 0.3333, 0.5, 0.2355], ["C", 0.5, 0.8333, 0.2355], ["C", 0.5, 0.3333, 0.2355], ["C", 0.6667, 0.6667, 0.2355], ["C", 0.8333, 0.0, 0.2355], ["C", 0.6667, 0.1667, 0.2355], ["C", 0.8333, 0.5, 0.2355], ["C", 0.0, 0.8333, 0.2355], ["C", 0.0, 0.3333, 0.2355], ["H", 0.1667, 0.6667, 0.259], ["H", 0.3333, 0.0, 0.259], ["H", 0.1667, 0.1667, 0.259], ["H", 0.3333, 0.5, 0.259], ["H", 0.5, 0.8333, 0.259], ["H", 0.5, 0.3333, 0.259], ["H", 0.6667, 0.6667, 0.259], ["H", 0.8333, 0.0, 0.259], ["H", 0.6667, 0.1667, 0.259], ["H", 0.8333, 0.5, 0.259], ["H", 0.0, 0.8333, 0.259], ["H", 0.0, 0.3333, 0.259], ["O", 0.1455, 0.8229, 0.6388], ["O", 0.5389, 0.7852, 0.754], ["O", 0.3378, 0.6841, 0.6401], ["Er", 0.4758, 0.5446, 0.863], ["Y", 0.3389, 0.5089, 0.9315], ["O", 0.1674, 0.0866, 0.8115], ["O", 0.3249, 0.1457, 0.6387], ["O", 0.652, 0.5138, 0.7509], ["O", 0.5711, 0.0355, 0.7913], ["O", 0.8768, 0.4112, 0.6901], ["O", 0.16, 0.7782, 0.6986], ["O", 0.0258, 0.1674, 0.8833], ["O", 0.5691, 0.6189, 0.9105], ["Er", 0.5878, 0.2181, 0.8608], ["O", 0.8445, 0.1781, 0.7517], ["O", 0.1651, 0.3372, 0.9622], ["O", 0.3577, 0.0347, 0.7472], ["O", 0.7795, 0.1897, 0.8509], ["Y", 0.3148, 0.7665, 0.8631], ["Er", 0.6484, 0.2025, 0.6755], ["O", 0.9322, 0.9068, 0.7523], ["Y", 0.0058, 0.3453, 0.6625], ["Y", 0.5708, 0.0124, 0.7425], ["O", 0.816, 0.1761, 0.6413], ["O", 0.4963, 0.9695, 0.6945], ["Er", 0.1228, 0.1565, 0.9299], ["O", 0.6505, 0.454, 0.8533], ["O", 0.4595, 0.2923, 0.6909], ["Er", 0.5784, 0.4087, 0.9281], ["Y", 0.8208, 0.191, 0.8021], ["Y", 0.5354, 0.8662, 0.9329], ["Er", 0.957, 0.8938, 0.8027], ["Er", 0.7912, 0.7879, 0.9304], ["Er", 0.9795, 0.6407, 0.671], ["O", 0.8267, 0.4001, 0.7883], ["O", 0.1205, 0.3227, 0.7008], ["O", 0.3676, 0.0372, 0.8496], ["O", 0.8572, 0.6384, 0.9074], ["O", 0.1243, 0.8278, 0.7824], ["O", 0.5371, 0.7886, 0.8544], ["O", 0.0059, 0.5017, 0.9634], ["Y", 0.129, 0.8839, 0.7366], ["O", 0.666, 0.826, 0.9651], ["O", 0.506, 0.0065, 0.9633], ["Er", 0.4682, 0.2826, 0.7415], ["O", 0.4969, 0.009, 0.64], ["O", 0.4604, 0.2664, 0.792], ["O", 0.066, 0.6025, 0.8525], ["Er", 0.8766, 0.8847, 0.6684], ["O", 0.7812, 0.9493, 0.7033], ["Er", 0.6613, 0.4802, 0.7998], ["Y", 0.975, 0.1053, 0.7287], ["O", 0.1761, 0.3404, 0.6375], ["O", 0.2796, 0.553, 0.884], ["O", 0.0219, 0.0389, 0.6381], ["Y", 0.3505, 0.0325, 0.9298], ["O", 0.3206, 0.1664, 0.9631], ["Y", 0.2458, 0.2383, 0.6713], ["O", 0.0125, 0.5161, 0.6369], ["O", 0.852, 0.6736, 0.9643], ["O", 0.3397, 0.3238, 0.9122], ["Y", 0.7978, 0.9893, 0.8638], ["O", 0.3135, 0.7656, 0.8129], ["O", 0.3452, 0.8421, 0.9087], ["O", 0.1165, 0.0342, 0.6978], ["O", 0.8197, 0.6873, 0.6961], ["O", 0.8751, 0.6631, 0.8116], ["O", 0.0707, 0.3547, 0.8121], ["Y", 0.2796, 0.3272, 0.8018], ["O", 0.4955, 0.5601, 0.8112], ["O", 0.6421, 0.2344, 0.7248], ["O", 0.2838, 0.3396, 0.7515], ["Er", 0.0902, 0.3743, 0.86], ["O", 0.3518, 0.6793, 0.9624], ["Y", 0.615, 0.5087, 0.6725], ["Er", 0.5098, 0.796, 0.6708], ["O", 0.1782, 0.8485, 0.9638], ["O", 0.4836, 0.5003, 0.6383], ["Er", 0.886, 0.6489, 0.8598], ["Er", 0.3436, 0.0093, 0.7997], ["Y", 0.5365, 0.8008, 0.8045], ["O", 0.4961, 0.4959, 0.964], ["O", 0.5401, 0.2083, 0.9053], ["Er", 0.304, 0.9624, 0.6703], ["O", 0.6826, 0.8406, 0.6399], ["O", 0.7356, 0.9365, 0.9088], ["O", 0.8289, 0.6752, 0.6395], ["O", 0.1056, 0.5384, 0.7518], ["Er", 0.8637, 0.3908, 0.7409], ["Y", 0.178, 0.0902, 0.8623], ["Y", 0.0332, 0.6715, 0.9365], ["O", 0.6645, 0.3432, 0.9637], ["Er", 0.2755, 0.5124, 0.7311], ["O", 0.9456, 0.8859, 0.8544], ["Y", 0.6953, 0.7294, 0.7339], ["Y", 0.0745, 0.6084, 0.7995], ["O", 0.2791, 0.3343, 0.8496], ["O", 0.6642, 0.3551, 0.6408], ["O", 0.4991, 0.6184, 0.6996], ["O", 0.9789, 0.9915, 0.9625], ["O", 0.7886, 0.9629, 0.8117], ["O", 0.1541, 0.9933, 0.9072]]}, "structure_after_r2scan": {"lattice_angstrom": [[9.228, 5.328, 0.0], [-9.228, 5.328, 0.0], [0.0, 0.0, 45.45]], "sites_fractional": [["Si", 0.001, 0.502, 0.6014], ["Si", 0.1588, 0.8283, 0.6024], ["Si", 0.0032, 0.007, 0.603], ["Si", 0.1707, 0.3343, 0.6023], ["Si", 0.332, 0.6701, 0.6044], ["Si", 0.3308, 0.1593, 0.6032], ["Si", 0.4964, 0.5018, 0.6032], ["Si", 0.6679, 0.8334, 0.6034], ["Si", 0.4983, 0.0009, 0.6032], ["Si", 0.6635, 0.3356, 0.6048], ["Si", 0.8313, 0.6677, 0.6028], ["Si", 0.8267, 0.1653, 0.6042], ["C", 0.1664, 0.6671, 0.5885], ["C", 0.3299, 0.9947, 0.589], ["C", 0.1694, 0.1681, 0.5887], ["C", 0.3321, 0.5036, 0.5893], ["C", 0.5012, 0.8348, 0.5901], ["C", 0.4968, 0.3325, 0.5904], ["C", 0.6651, 0.6666, 0.5892], ["C", 0.8327, 0.0022, 0.5901], ["C", 0.6643, 0.1693, 0.59], ["C", 0.8314, 0.5001, 0.5897], ["C", 0.9968, 0.8358, 0.5892], ["C", 0.9983, 0.331, 0.5901], ["Si", 0.1673, 0.667, 0.5474], ["Si", 0.3326, 0.9987, 0.5476], ["Si", 0.1674, 0.1668, 0.5474], ["Si", 0.3332, 0.501, 0.5478], ["Si", 0.5001, 0.8333, 0.5481], ["Si", 0.4994, 0.333, 0.5482], ["Si", 0.6664, 0.6667, 0.5477], ["Si", 0.8331, 0.0004, 0.548], ["Si", 0.6663, 0.1673, 0.548], ["Si", 0.8324, 0.4997, 0.5478], ["Si", 0.9993, 0.8339, 0.5476], ["Si", 0.9994, 0.3323, 0.5479], ["C", 0.1667, 0.5, 0.5338], ["C", 0.3333, 0.8333, 0.5338], ["C", 0.1667, 1.0, 0.5338], ["C", 0.3333, 0.3333, 0.5338], ["C", 0.5, 0.6667, 0.5338], ["C", 0.5, 0.1667, 0.5338], ["C", 0.6667, 0.5, 0.5338], ["C", 0.8333, 0.8333, 0.5338], ["C", 0.6667, 1.0, 0.5338], ["C", 0.8333, 0.3333, 0.5338], ["C", 0.0, 0.6667, 0.5338], ["C", 0.0, 0.1667, 0.5338], ["Si", 0.1667, 0.5, 0.4922], ["Si", 0.3333, 0.8333, 0.4922], ["Si", 0.1667, 1.0, 0.4922], ["Si", 0.3333, 0.3333, 0.4922], ["Si", 0.5, 0.6667, 0.4922], ["Si", 0.5, 0.1667, 0.4922], ["Si", 0.6667, 0.5, 0.4922], ["Si", 0.8333, 0.8333, 0.4922], ["Si", 0.6667, 1.0, 0.4922], ["Si", 0.8333, 0.3333, 0.4922], ["Si", 0.0, 0.6667, 0.4922], ["Si", 0.0, 0.1667, 0.4922], ["C", 0.1667, 0.6667, 0.4783], ["C", 0.3333, 0.0, 0.4783], ["C", 0.1667, 0.1667, 0.4783], ["C", 0.3333, 0.5, 0.4783], ["C", 0.5, 0.8333, 0.4783], ["C", 0.5, 0.3333, 0.4783], ["C", 0.6667, 0.6667, 0.4783], ["C", 0.8333, 0.0, 0.4783], ["C", 0.6667, 0.1667, 0.4783], ["C", 0.8333, 0.5, 0.4783], ["C", 0.0, 0.8333, 0.4783], ["C", 0.0, 0.3333, 0.4783], ["Si", 0.1667, 0.6667, 0.4367], ["Si", 0.3333, 0.0, 0.4367], ["Si", 0.1667, 0.1667, 0.4367], ["Si", 0.3333, 0.5, 0.4367], ["Si", 0.5, 0.8333, 0.4367], ["Si", 0.5, 0.3333, 0.4367], ["Si", 0.6667, 0.6667, 0.4367], ["Si", 0.8333, 0.0, 0.4367], ["Si", 0.6667, 0.1667, 0.4367], ["Si", 0.8333, 0.5, 0.4367], ["Si", 0.0, 0.8333, 0.4367], ["Si", 0.0, 0.3333, 0.4367], ["C", 1.0, 0.5, 0.423], ["C", 0.1667, 0.8333, 0.423], ["C", 0.0, 0.0, 0.423], ["C", 0.1667, 0.3333, 0.423], ["C", 0.3333, 0.6667, 0.423], ["C", 0.3333, 0.1667, 0.423], ["C", 0.5, 0.5, 0.423], ["C", 0.6667, 0.8333, 0.423], ["C", 0.5, 1.0, 0.423], ["C", 0.6667, 0.3333, 0.423], ["C", 0.8333, 0.6667, 0.423], ["C", 0.8333, 0.1667, 0.423], ["Si", 1.0, 0.5, 0.3814], ["Si", 0.1667, 0.8333, 0.3814], ["Si", 0.0, 0.0, 0.3814], ["Si", 0.1667, 0.3333, 0.3814], ["Si", 0.3333, 0.6667, 0.3814], ["Si", 0.3333, 0.1667, 0.3814], ["Si", 0.5, 0.5, 0.3814], ["Si", 0.6667, 0.8333, 0.3814], ["Si", 0.5, 1.0, 0.3814], ["Si", 0.6667, 0.3333, 0.3814], ["Si", 0.8333, 0.6667, 0.3814], ["Si", 0.8333, 0.1667, 0.3814], ["C", 0.1667, 0.6667, 0.3675], ["C", 0.3333, 0.0, 0.3675], ["C", 0.1667, 0.1667, 0.3675], ["C", 0.3333, 0.5, 0.3675], ["C", 0.5, 0.8333, 0.3675], ["C", 0.5, 0.3333, 0.3675], ["C", 0.6667, 0.6667, 0.3675], ["C", 0.8333, 0.0, 0.3675], ["C", 0.6667, 0.1667, 0.3675], ["C", 0.8333, 0.5, 0.3675], ["C", 0.0, 0.8333, 0.3675], ["C", 0.0, 0.3333, 0.3675], ["H", 0.1667, 0.6667, 0.3439], ["H", 0.3333, 0.0, 0.3439], ["H", 0.1667, 0.1667, 0.3439], ["H", 0.3333, 0.5, 0.3439], ["H", 0.5, 0.8333, 0.3439], ["H", 0.5, 0.3333, 0.3439], ["H", 0.6667, 0.6667, 0.3439], ["H", 0.8333, 0.0, 0.3439], ["H", 0.6667, 0.1667, 0.3439], ["H", 0.8333, 0.5, 0.3439], ["H", 0.0, 0.8333, 0.3439], ["H", 0.0, 0.3333, 0.3439], ["Si", 0.0011, 0.4996, 0.9989], ["Si", 0.1697, 0.8353, 0.0001], ["Si", 0.0004, 0.9977, 0.9986], ["Si", 0.1668, 0.3296, 0.9978], ["Si", 0.3363, 0.6669, 0.9982], ["Si", 0.337, 0.1679, 0.9987], ["Si", 0.5002, 0.4986, 0.9995], ["Si", 0.6653, 0.8283, 0.0003], ["Si", 0.5002, 0.9991, 0.9995], ["Si", 0.6691, 0.3378, 0.9985], ["Si", 0.8376, 0.6667, 0.0003], ["Si", 0.8334, 0.1656, 0.0074], ["C", 0.1691, 0.6664, 0.0129], ["C", 0.3361, 0.0015, 0.0136], ["C", 0.1676, 0.1653, 0.0125], ["C", 0.332, 0.4983, 0.0126], ["C", 0.501, 0.8331, 0.0135], ["C", 0.5013, 0.3334, 0.0136], ["C", 0.6684, 0.6646, 0.0138], ["C", 0.8331, 0.9977, 0.0136], ["C", 0.6668, 0.1676, 0.0131], ["C", 0.836, 0.4996, 0.0138], ["C", 0.0022, 0.8343, 0.0139], ["C", 0.002, 0.3327, 0.0131], ["Si", 0.1671, 0.6668, 0.0547], ["Si", 0.3335, 0.0001, 0.055], ["Si", 0.1675, 0.1665, 0.0545], ["Si", 0.3329, 0.4993, 0.0546], ["Si", 0.4992, 0.8326, 0.055], ["Si", 0.5001, 0.3336, 0.0549], ["Si", 0.6665, 0.6655, 0.0552], ["Si", 0.8333, 0.999, 0.056], ["Si", 0.6659, 0.1669, 0.0558], ["Si", 0.8337, 0.5003, 0.055], ["Si", 0.0009, 0.8337, 0.0552], ["Si", 0.0011, 0.334, 0.0558], ["C", 0.1667, 0.5, 0.0691], ["C", 0.3333, 0.8333, 0.0691], ["C", 0.1667, 1.0, 0.0691], ["C", 0.3333, 0.3333, 0.0691], ["C", 0.5, 0.6667, 0.0691], ["C", 0.5, 0.1667, 0.0691], ["C", 0.6667, 0.5, 0.0691], ["C", 0.8333, 0.8333, 0.0691], ["C", 0.6667, 1.0, 0.0691], ["C", 0.8333, 0.3333, 0.0691], ["C", 0.0, 0.6667, 0.0691], ["C", 0.0, 0.1667, 0.0691], ["Si", 0.1667, 0.5, 0.1108], ["Si", 0.3333, 0.8333, 0.1108], ["Si", 0.1667, 1.0, 0.1108], ["Si", 0.3333, 0.3333, 0.1108], ["Si", 0.5, 0.6667, 0.1108], ["Si", 0.5, 0.1667, 0.1108], ["Si", 0.6667, 0.5, 0.1108], ["Si", 0.8333, 0.8333, 0.1108], ["Si", 0.6667, 1.0, 0.1108], ["Si", 0.8333, 0.3333, 0.1108], ["Si", 0.0, 0.6667, 0.1108], ["Si", 0.0, 0.1667, 0.1108], ["C", 0.1667, 0.6667, 0.1247], ["C", 0.3333, 0.0, 0.1247], ["C", 0.1667, 0.1667, 0.1247], ["C", 0.3333, 0.5, 0.1247], ["C", 0.5, 0.8333, 0.1247], ["C", 0.5, 0.3333, 0.1247], ["C", 0.6667, 0.6667, 0.1247], ["C", 0.8333, 0.0, 0.1247], ["C", 0.6667, 0.1667, 0.1247], ["C", 0.8333, 0.5, 0.1247], ["C", 0.0, 0.8333, 0.1247], ["C", 0.0, 0.3333, 0.1247], ["Si", 0.1667, 0.6667, 0.1662], ["Si", 0.3333, 0.0, 0.1662], ["Si", 0.1667, 0.1667, 0.1662], ["Si", 0.3333, 0.5, 0.1662], ["Si", 0.5, 0.8333, 0.1662], ["Si", 0.5, 0.3333, 0.1662], ["Si", 0.6667, 0.6667, 0.1662], ["Si", 0.8333, 0.0, 0.1662], ["Si", 0.6667, 0.1667, 0.1662], ["Si", 0.8333, 0.5, 0.1662], ["Si", 0.0, 0.8333, 0.1662], ["Si", 0.0, 0.3333, 0.1662], ["C", 1.0, 0.5, 0.1799], ["C", 0.1667, 0.8333, 0.1799], ["C", 0.0, 0.0, 0.1799], ["C", 0.1667, 0.3333, 0.1799], ["C", 0.3333, 0.6667, 0.1799], ["C", 0.3333, 0.1667, 0.1799], ["C", 0.5, 0.5, 0.1799], ["C", 0.6667, 0.8333, 0.1799], ["C", 0.5, 1.0, 0.1799], ["C", 0.6667, 0.3333, 0.1799], ["C", 0.8333, 0.6667, 0.1799], ["C", 0.8333, 0.1667, 0.1799], ["Si", 1.0, 0.5, 0.2216], ["Si", 0.1667, 0.8333, 0.2216], ["Si", 0.0, 0.0, 0.2216], ["Si", 0.1667, 0.3333, 0.2216], ["Si", 0.3333, 0.6667, 0.2216], ["Si", 0.3333, 0.1667, 0.2216], ["Si", 0.5, 0.5, 0.2216], ["Si", 0.6667, 0.8333, 0.2216], ["Si", 0.5, 1.0, 0.2216], ["Si", 0.6667, 0.3333, 0.2216], ["Si", 0.8333, 0.6667, 0.2216], ["Si", 0.8333, 0.1667, 0.2216], ["C", 0.1667, 0.6667, 0.2355], ["C", 0.3333, 0.0, 0.2355], ["C", 0.1667, 0.1667, 0.2355], ["C", 0.3333, 0.5, 0.2355], ["C", 0.5, 0.8333, 0.2355], ["C", 0.5, 0.3333, 0.2355], ["C", 0.6667, 0.6667, 0.2355], ["C", 0.8333, 0.0, 0.2355], ["C", 0.6667, 0.1667, 0.2355], ["C", 0.8333, 0.5, 0.2355], ["C", 0.0, 0.8333, 0.2355], ["C", 0.0, 0.3333, 0.2355], ["H", 0.1667, 0.6667, 0.259], ["H", 0.3333, 0.0, 0.259], ["H", 0.1667, 0.1667, 0.259], ["H", 0.3333, 0.5, 0.259], ["H", 0.5, 0.8333, 0.259], ["H", 0.5, 0.3333, 0.259], ["H", 0.6667, 0.6667, 0.259], ["H", 0.8333, 0.0, 0.259], ["H", 0.6667, 0.1667, 0.259], ["H", 0.8333, 0.5, 0.259], ["H", 0.0, 0.8333, 0.259], ["H", 0.0, 0.3333, 0.259], ["O", 0.1375, 0.8101, 0.6384], ["O", 0.5332, 0.7604, 0.754], ["O", 0.3361, 0.6853, 0.6405], ["Er", 0.4649, 0.5136, 0.8613], ["Y", 0.3247, 0.4927, 0.9309], ["O", 0.1557, 0.0525, 0.8102], ["O", 0.3204, 0.1305, 0.6389], ["O", 0.6349, 0.4802, 0.7508], ["O", 0.5542, 0.0007, 0.7902], ["O", 0.8715, 0.3956, 0.6904], ["O", 0.1498, 0.7572, 0.6973], ["O", 0.0057, 0.1381, 0.8811], ["O", 0.5494, 0.5628, 0.9079], ["Er", 0.5667, 0.1876, 0.8603], ["O", 0.8232, 0.1436, 0.7512], ["O", 0.1581, 0.3237, 0.9616], ["O", 0.3464, 0.0081, 0.7467], ["O", 0.7398, 0.1407, 0.85], ["Y", 0.3042, 0.7361, 0.8623], ["Er", 0.6466, 0.1765, 0.6732], ["O", 0.9159, 0.8736, 0.7526], ["Y", 0.0049, 0.3371, 0.6628], ["Y", 0.5606, 0.9835, 0.7411], ["O", 0.8148, 0.1692, 0.6413], ["O", 0.4889, 0.9376, 0.6928], ["Er", 0.0928, 0.1333, 0.9274], ["O", 0.6417, 0.4226, 0.8512], ["O", 0.4313, 0.262, 0.6921], ["Er", 0.5254, 0.3519, 0.9318], ["Y", 0.8019, 0.1572, 0.802], ["Y", 0.5317, 0.8627, 0.9339], ["Er", 0.9457, 0.8613, 0.802], ["Er", 0.7443, 0.7279, 0.9295], ["Er", 0.9664, 0.6223, 0.6706], ["O", 0.8127, 0.3686, 0.787], ["O", 0.1034, 0.2914, 0.7014], ["O", 0.352, 0.0074, 0.8482], ["O", 0.8617, 0.6391, 0.905], ["O", 0.1134, 0.7977, 0.7814], ["O", 0.526, 0.7523, 0.8533], ["O", 0.0053, 0.4975, 0.9633], ["Y", 0.1185, 0.8589, 0.7356], ["O", 0.665, 0.8215, 0.9647], ["O", 0.5024, 0.0019, 0.9634], ["Er", 0.458, 0.2515, 0.7409], ["O", 0.4983, 0.0081, 0.6394], ["O", 0.4508, 0.2327, 0.7917], ["O", 0.0521, 0.5715, 0.8512], ["Er", 0.8651, 0.8608, 0.6677], ["O", 0.7612, 0.9136, 0.7028], ["Er", 0.6492, 0.4477, 0.7989], ["Y", 0.953, 0.0677, 0.7285], ["O", 0.1766, 0.3306, 0.6385], ["O", 0.272, 0.5258, 0.8821], ["O", 0.0143, 0.0255, 0.6391], ["Y", 0.3275, 0.0033, 0.93], ["O", 0.3443, 0.1703, 0.9626], ["Y", 0.2167, 0.1967, 0.671], ["O", 0.0088, 0.5065, 0.6373], ["O", 0.8505, 0.6707, 0.9644], ["O", 0.3056, 0.2949, 0.9138], ["Y", 0.7799, 0.9528, 0.8624], ["O", 0.3012, 0.735, 0.8125], ["O", 0.3377, 0.8205, 0.908], ["O", 0.0839, 0.9977, 0.698], ["O", 0.8009, 0.6585, 0.6953], ["O", 0.8619, 0.6319, 0.8104], ["O", 0.0535, 0.3127, 0.8126], ["Y", 0.2711, 0.2916, 0.801], ["O", 0.4855, 0.5259, 0.8107], ["O", 0.6319, 0.2072, 0.7224], ["O", 0.2746, 0.305, 0.7514], ["Er", 0.0888, 0.345, 0.8587], ["O", 0.3519, 0.6724, 0.962], ["Y", 0.5952, 0.474, 0.6736], ["Er", 0.506, 0.7636, 0.6714], ["O", 0.1741, 0.841, 0.9641], ["O", 0.4939, 0.511, 0.6389], ["Er", 0.8728, 0.6163, 0.8583], ["Er", 0.3319, 0.9778, 0.7985], ["Y", 0.5245, 0.7708, 0.8033], ["O", 0.4979, 0.4985, 0.9635], ["O", 0.5147, 0.1771, 0.9045], ["Er", 0.3033, 0.9341, 0.6682], ["O", 0.6796, 0.8343, 0.64], ["O", 0.7167, 0.8918, 0.9073], ["O", 0.8302, 0.6689, 0.6392], ["O", 0.0923, 0.4977, 0.7517], ["Er", 0.8524, 0.356, 0.7403], ["Y", 0.161, 0.0546, 0.8611], ["Y", 0.0201, 0.6646, 0.937], ["O", 0.6667, 0.3402, 0.9634], ["Er", 0.2596, 0.4697, 0.7303], ["O", 0.9365, 0.8539, 0.8522], ["Y", 0.6812, 0.6966, 0.7338], ["Y", 0.06, 0.5782, 0.7985], ["O", 0.2696, 0.3027, 0.8494], ["O", 0.6588, 0.3399, 0.6416], ["O", 0.4784, 0.5852, 0.7009], ["O", 0.9842, 0.9926, 0.9633], ["O", 0.7775, 0.9306, 0.8109], ["O", 0.139, 0.9762, 0.9073]]}, "definitions": "The barrier for holes is the channel's valence edge less the insulator's, and that for electrons is the insulator's conduction edge less the channel's. By our own rule, the glass's valence edge passes over one filled level for every 20 anions, which in oxides usually puts it 0.2 to 0.7 eV under the highest, and with nitrogen can put it further. Its conduction edge passes over up to as many empty levels that are spread over fewer than ten atoms.", "notes_on_the_results": {"caveats": ["Half or more of this design's stacks partly crystallised, so its mean barriers aren't those of a wholly amorphous insulator."]}, "run_times": ["r²SCAN and HSE06 on the channel's crystal in our DFT code (8 atoms): 8 s on 16 vCPUs (Intel Xeon).", "melt, quench and vibrations of the glass with PET-MAD, 6 runs (100 atoms): 722 to 1,623 s each on 4 vCPUs (Intel Xeon).", "r²SCAN relaxation of the glass in our DFT code, 6 runs (100 atoms): 269 to 690 s each on 16 vCPUs (Intel Xeon).", "levels of the glass in our DFT code, once with HSE06 and twice with dielectric-dependent PBE0, 6 runs (100 atoms): 216 to 736 s each on 16 vCPUs (AMD EPYC, Intel Xeon).", "melt and quench of the insulator on the channel with PET-MAD, 10 runs (270 atoms): 977 to 1,685 s each on 16 vCPUs (AMD EPYC, Intel Xeon).", "r²SCAN relaxation of the stack in our DFT code, 10 runs (366 atoms): 201 to 440 s each on 16 vCPUs (AMD EPYC, Intel Xeon)."]}